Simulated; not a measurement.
{"formula": "La2CP", "space_group": "P1", "property": "surface energy and work function", "of": {"face": "(0 0 1)", "terminations": ["La, with P at 0.47 Å beneath it as cut", "La, with P at 0.25 Å beneath it as cut"]}, "method": {"name": "r²SCAN on a slab", "program": "dft", "known_error": "In our r²SCAN tests, work functions were 0.2 eV too low on average and up to 0.7 (37 faces of 16 crystals), and five elements' mean surface energies within 21% of measurement; compounds' are untested."}, "notes": ["The surface stress is rough: in our test on one face of a metal, it went from 0.8 to 1.9 N/m with the mesh and the thickness.", "The slab's two sides differ, so its energy and stress are their means, and any pair of numbers is in the order of the terminations.", "The slab is bare and stoichiometric. A learned potential (PET-OMat) chose its cut and starting positions, from which r²SCAN relaxed it, with its middle held. A reconstruction may have been missed, and no other thickness was tried."], "caution": "Some of these results are doubtful; see the notes after them.", "values": {"mean_surface_energy_J_per_m2": 1.02, "work_function_eV": [2.04, 2.94], "mean_tensile_surface_stress_averaged_over_directions_N_per_m": 0.6, "outer_atoms_move_out_from_slab_middle_A": [{"La": -0.12}, {"La": -0.21}]}, "structure": {"cell": {"a": 8.904, "b": 8.953, "c": 9.119, "alpha": 90.45, "beta": 90.08, "gamma": 90.12}, "sites": [["La", "1a", 0, 0, 0], ["La", "1a", -0.0015, 0.8946, 0.5736], ["La", "1a", 0.1202, 0.2549, 0.3556], ["La", "1a", 0.1241, 0.6431, 0.2377], ["La", "1a", 0.2152, 0.2565, 0.7226], ["La", "1a", 0.2327, 0.632, 0.8227], ["La", "1a", 0.3609, 0.8892, 0.4821], ["La", "1a", 0.3678, 0.9911, 0.1188], ["La", "1a", 0.4609, 0.5245, 0.4767], ["La", "1a", 0.4922, 0.4099, 0.1062], ["La", "1a", 0.6023, 0.7616, 0.8584], ["La", "1a", 0.6406, 0.1417, 0.7161], ["La", "1a", 0.7242, 0.7685, 0.231], ["La", "1a", 0.7514, 0.1402, 0.3472], ["La", "1a", 0.8679, 0.3784, 0.968], ["La", "1a", 0.8832, 0.5085, 0.5957], ["C", "1a", 0.123, 0.9496, 0.2659], ["C", "1a", 0.1607, 0.6479, 0.5383], ["C", "1a", 0.1684, 0.4954, 0.5107], ["C", "1a", 0.4244, 0.6778, 0.238], ["C", "1a", 0.4448, 0.7043, 0.0919], ["C", "1a", 0.9214, 0.2383, 0.73], ["C", "1a", 0.9239, 0.1931, 0.5861], ["C", "1a", 0.9738, 0.9196, 0.2831], ["P", "1a", 0.1823, 0.3221, 0.0422], ["P", "1a", 0.2981, 0.953, 0.7958], ["P", "1a", 0.4391, 0.2007, 0.4164], ["P", "1a", 0.5392, 0.4453, 0.7849], ["P", "1a", 0.6782, 0.08, 0.0327], ["P", "1a", 0.6774, 0.8325, 0.5467], ["P", "1a", 0.8011, 0.4571, 0.2844], ["P", "1a", 0.9245, 0.6977, 0.9096]], "relaxed_in": "r²SCAN", "starting_structure": "a calculated one from the Materials Project", "slab": {"atoms": 64, "thickness_A": 18.2, "surface_cell": {"a": 8.9, "b": 8.95, "gamma": 90.1}}}, "ground_state": {"method": "r²SCAN", "program": "dft", "energy_above_hull_meV_per_atom": 8, "magnetic_order": "none"}, "notes_on_the_results": {"notes": ["Relaxing moves C atoms by up to 1.2 Å, so the values are of a face that has rearranged, and may no longer end as it was cut.", "The cut breaks 16.3 La–P (2.92 to 3.61 Å), 11.3 La–La (3.50 to 4.01 Å) and 3.8 La–C (2.54 to 3.34 Å) bonds per nm², for the two new faces together.", "Another cut of this face gives 1.0 J/m², as the mean of its two sides."]}, "run_times": {"this_property": ["The learned potential PET-OMat, first guess at the structure, which DFT may not use (32 atoms): 11 s on 4 vCPUs (Intel Xeon).", "The learned potential PET-OMat, screening and relaxations of candidate slabs, 4 runs: from 60 s (at most 112 atoms, 1 face) to 6.2 min (at most 200 atoms, 3 faces) on 16 vCPUs, summing to 14 min.", "r²SCAN relaxation in a fixed cell, 6 runs (64 atoms, cell with vacuum): from 7.0 min (20 k-points, 9 steps) to 12 min (25 k-points, 9 steps) on 16 vCPUs (Intel Xeon), summing to 59 min.", "r²SCAN single point, 9 runs: from 6.1 min (32 atoms, 336 k-points) to 12 min (64 atoms, 49 k-points, cell with vacuum) on 16 vCPUs (Intel Xeon), summing to 71 min.", "Together these used 38 vCPU-hours.", "These runs were for 6 cuts of its faces together."]}}